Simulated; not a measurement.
{"formula": "Nd10S19", "space_group": "P4_2/n", "property": "point defect", "of": {"defect": "P on S's site", "site": ["S", "8g", 0.0779, 0.612, 0.7501]}, "method": {"name": "HSE06 supercell at one k-point, with the atoms held where r²SCAN left them after a search in PBEsol, and corrected for its size", "program": "VASP 6.6.1, with our DFT code for the band gap and the permittivities, and pydefect 0.10.1 for the correction"}, "notes": ["Only the nearest neighbours are listed, so longer bonds may be left out.", "The remaining notes are on the crystal's structure and ground state.", "Nd is calculated as trivalent, with its 4f electrons held in the core, so their moment and levels are left out. Its PAW file is pslibrary's, regenerated with an added f projector that was set by agreement with VASP."], "caution": "Some of these results are doubtful; see the notes after them.", "structure": {"origin_choice": 2, "cell": {"a": 8.967, "c": 16.221}, "sites": [["Nd", "4e", 0.75, 0.25, 0.1142], ["Nd", "8g", 0.0408, 0.1517, 0.3774], ["Nd", "8g", 0.0557, 0.1455, 0.8973], ["S", "2a", 0.25, 0.25, 0.25], ["S", "4e", 0.75, 0.25, 0.4342], ["S", "8g", 0.0298, 0.6978, 0.2509], ["S", "8g", 0.049, 0.1517, 0.0737], ["S", "8g", 0.0532, 0.1482, 0.5619], ["S", "8g", 0.0779, 0.612, 0.7501]], "relaxed_in": "r²SCAN", "starting_structure": "a calculated one from the Materials Project"}, "values": {"host_band_gap_eV": 1.19, "stable_charges": null, "transition_levels": [{"charges": "+1/-1", "above_valence_band_eV": null, "below_conduction_band_eV": null}]}, "ground_state": {"method": "r²SCAN", "program": "our DFT code", "energy_above_hull_meV_per_atom": 0, "magnetic_order_without_4f_moments": "none"}, "notes_on_the_results": {"notes": ["Charges from +1 to −1 were calculated, in a supercell of 116 atoms whose images lie 12.7 Å apart. There, at one mean-value k-point, away from Γ, VASP relaxed eleven defect structures with PBEsol, and then, with r²SCAN, the best at each charge that the defect held. A relaxation stops, often at its first step in the second functional, once it is predicted to gain under 4 meV more in the first or 8 meV in the second, and that gain is counted. One that runs out of steps may have up to 50 meV left. The size correction (after Kumagai and Oba) uses a static permittivity of 15.8 to 18.9 by axis. Of three sites it is on the one that is lowest at a charge of −1, by 1.90 and 2.14 eV in PBEsol. Its other charges were started only there, and on another site its levels may differ. Of the six sites that S has, only three were calculated.", "VASP then ran HSE06 on two of the defect's structures and on the perfect cell, with the atoms held. Those are the states that were stable in r²SCAN or might become so, and the hybrid hasn't tested any other charge. The valence-band top is the perfect cell's highest level, moved by r²SCAN's step from its k-point to the true top, and the gap of 1.2 eV is HSE06's by our DFT code. The 4f electrons of Nd are held in the core, so any band edge, level or trapping that they would bring is left out.", "As the Fermi level rises through the gap, the defect's charge seems to go from +1 to −1. (+1/−1) isn't settled: at a charge of 0, the search for a trapped hole found only one that has at most a quarter of its orbital on any one atom, and whose depth this method can't give. Whatever that state's energy, the charges +1 and −1 cross 0.42 eV above the valence-band top and 0.77 eV below the conduction-band bottom, so the acceptor level is at least that deep. The charge of +1 may not be stable at all, since the state at a charge of 0 may lie lower.", "Counting from the valence-band top, the study from r²SCAN's energies, in the same gap, has (+1/−1) unsettled at 0.41 eV.", "At a charge of −1, it has 2 S at 2.13 to 2.17 Å, where S had 1 S at 2.14 Å, and one S atom has moved 0.7 Å towards the defect's site. At a charge of +1, it has 2 S at 2.06 to 2.48 Å, where S had 1 S at 2.14 Å, and lies 0.4 Å off the site.", "The remaining notes are on the crystal's structure and ground state.", "At its size, the gap in r²SCAN is typically 20 to 40% too narrow, by our tests, and can be under half the real one."], "on_the_method": {"known_error": "Only two deep acceptors' levels were checked, which were 0.06 and 0.13 eV deeper than measured."}}, "run_times": {"this_property": ["Our DFT code, r²SCAN single point (58 atoms, 8 k-points): 35 s on 4 vCPUs (AMD EPYC).", "Our DFT code, HSE06 single point (58 atoms, 4 k-points): 3.5 min on 32 vCPUs (AMD EPYC).", "Our DFT code, r²SCAN single point with band energies (58 atoms, 18 k-points, bands at 4 k-points): 19 s on 16 vCPUs (AMD EPYC).", "Our DFT code, r²SCAN DFPT Γ-point phonons, permittivity and Born charges with their ground state (58 atoms, 36 k-points, 144-point k-mesh for the field's response in a reduced basis): 18 min on one H100 GPU.", "pydefect, finite-size charge corrections, 22 runs: 2 to 5 s each on 4 vCPUs, summing to 64 s.", "Its runs, timed or not, include those on the perfect crystal, and the semilocal search for the defect's structures."]}}